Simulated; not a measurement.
{"formula": "YPd3", "space_group": "Pm-3m", "property": "relaxed structure and ground state", "method": {"name": "r²SCANh", "program": "dft", "in_general": "The crystal is relaxed with density functional theory in a plane-wave PAW code, using r²SCANh, a hybrid of r²SCAN with a tenth of exact exchange, with spin. DFT starts from a learned potential's guess (PET-MAD or PET-OMat) where that lies near the starting structure, and from the starting structure too where the guess goes far. A few collinear magnetic orders are tried wherever a moment survives, and the relaxation keeps the starting symmetry unless such an order lowers it. All this is at 0 K, for perfectly ordered crystals, without zero-point energy, spin–orbit coupling, a Hubbard U or long-range dispersion forces. Here r²SCAN relaxes each crystal first and searches its magnetic orders. r²SCANh then relaxes it again on a coarser k-mesh, and its energy is corrected to the usual mesh by the change that r²SCAN shows between the two. That leaves an error of about 2 meV per atom in an insulator, and up to 20 in a metal. Where both functionals give a crystal no moments and a gap of over 0.15 eV, and r²SCAN shows that the coarser mesh displaces its structure, that is corrected in the same way."}, "notes": ["r²SCANh began from r²SCAN's result, and ran on a coarser k-mesh. Its energy is corrected to the usual mesh by the change that r²SCAN shows between the two, which in a metal leaves it uncertain by 5 to 20 meV per atom."], "structure": {"cell": {"a": 4.088}, "sites": [["Y", "1a", 0, 0, 0], ["Pd", "3c", 0, 0.5, 0.5]], "relaxed_in": "r²SCANh", "starting_structure": "a measured one from the Crystallography Open Database", "before_relaxation": {"space_group": "Pm-3m", "cell": {"a": 4.068}, "sites": [["Y", "1a", 0, 0, 0], ["Pd", "3c", 0, 0.5, 0.5]]}}, "values": {"volume_Å3_per_atom": 17.08, "density_g_per_cm3": 9.92, "formation_energy_eV_per_atom": -0.955, "band_gap_eV": 0.0, "magnetic_order": "none"}, "measured": ["Measured at an unlisted temperature: a = 4.068 Å (Loebich and Raub, Journal of the Less-Common Metals 30, 47, 1973; COD 1522384). The relaxed volume is 1.5% larger."], "notes_on_the_results": {"notes": ["Relaxed YPd₃: space group Pm-3m, 4 atoms in the primitive cell, 17.08 Å³ per atom, 9.92 g/cm³", "Neighbours: Y has 12 Pd at 2.89 Å [cuboctahedron]. Pd has 4 Y at 2.89 Å and 8 Pd at 2.89 Å [cuboctahedron].", "Formation energy: −0.955 eV per atom, from hcp Y (space group P6_3/mmc, ferromagnetic in the lowest state that our search found in r²SCANh, unlike the real metal; the moments lower it by about 75 meV per atom) and fcc Pd (space group Fm-3m, ferromagnetic in the lowest state that our search found in r²SCANh, unlike the real metal).", "Magnetism: no moments. No lower state with moments came from a search in r²SCAN, or from a start with high spins in r²SCANh.", "r²SCAN had relaxed the crystal to 17.17 Å³ per atom.", "Band gap (r²SCANh): none, so it is a metal."]}, "run_times": {"this_calculation": ["r²SCAN single point, 6 runs (4 atoms): from 3 s (500 k-points) to 6 s (3,456 k-points) on 4 vCPUs (AMD EPYC), summing to 27 s.", "r²SCAN relaxation, 2 runs (4 atoms): 5 s (9×9×9 k-mesh, 2 steps) and 13 s (3,456 k-points, 5 steps) on 4 vCPUs (AMD EPYC).", "r²SCANh single point, 3 runs (4 atoms, 500 k-points): from 25 s to 58 s (spin-polarised) on 16 vCPUs, summing to 2.2 min.", "r²SCANh relaxation (4 atoms, 500 k-points, 4 steps): 2.4 min on 16 vCPUs (Intel Xeon).", "Together these used 77 vCPU-minutes."]}}